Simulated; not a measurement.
{"material": "amorphous Ge₀.₉Si₀.₁O₁.₇₁N₀.₁₉ on GaN", "family": "amorphous insulators on GaN and silicon carbide", "design": {"channel": "GaN", "host": "Ge", "guest": "Si", "share": 0.1, "nitrogen": 0.1}, "what": "one periodic stack of amorphous Ge₀.₉Si₀.₁O₁.₇₁N₀.₁₉ and GaN(0001), with two interfaces", "formula": "Ga120Ge37H18N128O79Si4", "method": "Quenched from the melt with the learned potential PET-MAD, and partly relaxed in r²SCAN with the channel's inner planes held. The barriers use this stack's line-up, HSE06 edges for the channel, and dielectric-dependent PBE0 edges for the vibrating glass. The channel is two mirrored halves, whose backs are capped with hydrogen and face each other across a gap.", "check_against_measurements": {"summary": "Barriers for holes were compared with 18 photoemission values from three groups, mostly of simple oxides on GaN. A change of insulator within one group's values was 0.63 eV off, against 1.03 eV for predicting no change, but among the metal oxides alone it was hardly better than predicting no change. Barriers for electrons failed the same check (1.6 eV off, no better than no change), and oxynitrides, the interface's own dipole and the other properties are unchecked.", "properties": {"barrier for holes": {"bar": "missed, with an error in a change of 0.63 eV, where 0.5 was allowed and predicting no change gives 1.03", "least_change_taken_as_resolved": "0.65 eV"}}, "failed": {"barrier for electrons": "an error in a change of 1.63 eV, against a bar of 0.50 and 1.60 for predicting no change"}}, "known_limit": "Against 12 measured cases on GaN and SiC, ten of this method's conduction edges were within about 0.8 eV, as often high as low. MgO's was about 3 eV too low, and that of an oxide of Al and Ti 1.5 eV too high. So a change in the barrier for electrons between insulators was no better than predicting none.", "caveats": ["By our own rule, a cell is partly crystallised if its cations' strongest Bragg peak is over half a perfect crystal's. Glassy ones have 0.15 to 0.4 of it, and some lie between.", "The hybrid's gaps of these glasses can miss those of real films by about 2 eV either way. Silica's is 9.9 eV against a measured 8.9 (Afanas'ev and Stesmans, 2000), and MgO's barriers on GaN are 2.3 eV for holes and 0.1 for electrons, against a measured 1.2 and 2.8 (Supardan and colleagues, 2019)."], "quench_ps": 13.8, "partly_crystallised": false, "strongest_bragg_peak_of_the_cations": 0.211, "barriers_ev": {"electrons": 1.648, "holes": 1.332}, "r2scan_gap_at_one_k_point_ev": 0.176, "largest_force_left_ev_angstrom": 0.111, "structure_from_learned_potential": {"lattice_angstrom": [[9.567, 5.524, 0.0], [-9.567, 5.524, 0.0], [0.0, 0.0, 48.407]], "sites_fractional": [["Ga", 0.9896, 0.4978, 0.5813], ["Ga", 0.1634, 0.8368, 0.5798], ["Ga", 0.9937, 0.9995, 0.5805], ["Ga", 0.1659, 0.3347, 0.5772], ["Ga", 0.3304, 0.6661, 0.5801], ["Ga", 0.33, 0.1638, 0.5762], ["Ga", 0.4937, 0.4975, 0.5767], ["Ga", 0.6704, 0.8331, 0.5795], ["Ga", 0.5037, 0.0077, 0.5794], ["Ga", 0.6664, 0.3376, 0.5783], ["Ga", 0.8296, 0.6668, 0.5816], ["Ga", 0.8333, 0.1684, 0.5777], ["N", 0.162, 0.6664, 0.5685], ["N", 0.3345, 0.9991, 0.5656], ["N", 0.1641, 0.1673, 0.5656], ["N", 0.3296, 0.501, 0.565], ["N", 0.5007, 0.8353, 0.5685], ["N", 0.4954, 0.3315, 0.5651], ["N", 0.6617, 0.6618, 0.5662], ["N", 0.8326, 0.0028, 0.5653], ["N", 0.6707, 0.173, 0.5653], ["N", 0.8306, 0.5033, 0.5654], ["N", 0.9954, 0.835, 0.5669], ["N", 0.0, 0.3361, 0.5667], ["Ga", 0.1654, 0.6663, 0.5269], ["Ga", 0.3335, 0.9992, 0.5255], ["Ga", 0.1657, 0.1663, 0.5254], ["Ga", 0.3329, 0.5002, 0.525], ["Ga", 0.5005, 0.8336, 0.5267], ["Ga", 0.4999, 0.3332, 0.5251], ["Ga", 0.6673, 0.6662, 0.5259], ["Ga", 0.8338, 0.0003, 0.5255], ["Ga", 0.6674, 0.1678, 0.5254], ["Ga", 0.8333, 0.5011, 0.526], ["Ga", 0.9988, 0.8333, 0.5266], ["Ga", 0.9996, 0.3342, 0.5259], ["N", 0.0, 0.5, 0.5127], ["N", 0.1667, 0.8333, 0.5127], ["N", 0.0, 0.0, 0.5127], ["N", 0.1667, 0.3333, 0.5127], ["N", 0.3333, 0.6667, 0.5127], ["N", 0.3333, 0.1667, 0.5127], ["N", 0.5, 0.5, 0.5127], ["N", 0.6667, 0.8333, 0.5127], ["N", 0.5, 0.0, 0.5127], ["N", 0.6667, 0.3333, 0.5127], ["N", 0.8333, 0.6667, 0.5127], ["N", 0.8333, 0.1667, 0.5127], ["Ga", 0.0, 0.5, 0.4723], ["Ga", 0.1667, 0.8333, 0.4723], ["Ga", 0.0, 0.0, 0.4723], ["Ga", 0.1667, 0.3333, 0.4723], ["Ga", 0.3333, 0.6667, 0.4723], ["Ga", 0.3333, 0.1667, 0.4723], ["Ga", 0.5, 0.5, 0.4723], ["Ga", 0.6667, 0.8333, 0.4723], ["Ga", 0.5, 0.0, 0.4723], ["Ga", 0.6667, 0.3333, 0.4723], ["Ga", 0.8333, 0.6667, 0.4723], ["Ga", 0.8333, 0.1667, 0.4723], ["N", 0.1667, 0.6667, 0.4591], ["N", 0.3333, 1.0, 0.4591], ["N", 0.1667, 0.1667, 0.4591], ["N", 0.3333, 0.5, 0.4591], ["N", 0.5, 0.8333, 0.4591], ["N", 0.5, 0.3333, 0.4591], ["N", 0.6667, 0.6667, 0.4591], ["N", 0.8333, 1.0, 0.4591], ["N", 0.6667, 0.1667, 0.4591], ["N", 0.8333, 0.5, 0.4591], ["N", 0.0, 0.8333, 0.4591], ["N", 1.0, 0.3333, 0.4591], ["Ga", 0.1667, 0.6667, 0.4187], ["Ga", 0.3333, 1.0, 0.4187], ["Ga", 0.1667, 0.1667, 0.4187], ["Ga", 0.3333, 0.5, 0.4187], ["Ga", 0.5, 0.8333, 0.4187], ["Ga", 0.5, 0.3333, 0.4187], ["Ga", 0.6667, 0.6667, 0.4187], ["Ga", 0.8333, 1.0, 0.4187], ["Ga", 0.6667, 0.1667, 0.4187], ["Ga", 0.8333, 0.5, 0.4187], ["Ga", 0.0, 0.8333, 0.4187], ["Ga", 1.0, 0.3333, 0.4187], ["N", 0.0, 0.5, 0.4054], ["N", 0.1667, 0.8333, 0.4054], ["N", 0.0, 0.0, 0.4054], ["N", 0.1667, 0.3333, 0.4054], ["N", 0.3333, 0.6667, 0.4054], ["N", 0.3333, 0.1667, 0.4054], ["N", 0.5, 0.5, 0.4054], ["N", 0.6667, 0.8333, 0.4054], ["N", 0.5, 0.0, 0.4054], ["N", 0.6667, 0.3333, 0.4054], ["N", 0.8333, 0.6667, 0.4054], ["N", 0.8333, 0.1667, 0.4054], ["Ga", 0.0, 0.5, 0.365], ["Ga", 0.1667, 0.8333, 0.365], ["Ga", 0.0, 0.0, 0.365], ["Ga", 0.1667, 0.3333, 0.365], ["Ga", 0.3333, 0.6667, 0.365], ["Ga", 0.3333, 0.1667, 0.365], ["Ga", 0.5, 0.5, 0.365], ["Ga", 0.6667, 0.8333, 0.365], ["Ga", 0.5, 0.0, 0.365], ["Ga", 0.6667, 0.3333, 0.365], ["Ga", 0.8333, 0.6667, 0.365], ["Ga", 0.8333, 0.1667, 0.365], ["N", 0.1667, 0.6667, 0.3518], ["N", 0.3333, 1.0, 0.3518], ["N", 0.1667, 0.1667, 0.3518], ["N", 0.3333, 0.5, 0.3518], ["N", 0.5, 0.8333, 0.3518], ["N", 0.5, 0.3333, 0.3518], ["N", 0.6667, 0.6667, 0.3518], ["N", 0.8333, 1.0, 0.3518], ["N", 0.6667, 0.1667, 0.3518], ["N", 0.8333, 0.5, 0.3518], ["N", 0.0, 0.8333, 0.3518], ["N", 1.0, 0.3333, 0.3518], ["H", 0.3333, 1.0, 0.3307], ["H", 0.1667, 0.1667, 0.3307], ["H", 0.3333, 0.5, 0.3307], ["H", 0.5, 0.8333, 0.3307], ["H", 0.6667, 0.6667, 0.3307], ["H", 0.6667, 0.1667, 0.3307], ["H", 0.8333, 0.5, 0.3307], ["H", 0.0, 0.8333, 0.3307], ["H", 1.0, 0.3333, 0.3307], ["Ga", 0.0062, 0.4969, 0.0014], ["Ga", 0.1717, 0.8293, 0.9985], ["Ga", 0.0069, 0.0002, 0.0005], ["Ga", 0.1749, 0.3291, 0.9978], ["Ga", 0.338, 0.6662, 0.9979], ["Ga", 0.3323, 0.1598, 0.9997], ["Ga", 0.5029, 0.4982, 0.9983], ["Ga", 0.674, 0.8277, 0.0006], ["Ga", 0.5014, 0.9959, 0.0031], ["Ga", 0.671, 0.3303, 0.0022], ["Ga", 0.8384, 0.6585, 0.0002], ["Ga", 0.8358, 0.1581, 0.0002], ["N", 0.173, 0.6652, 0.0134], ["N", 0.3346, 0.9959, 0.014], ["N", 0.1705, 0.1649, 0.0141], ["N", 0.3381, 0.501, 0.012], ["N", 0.5076, 0.8303, 0.0129], ["N", 0.5016, 0.3302, 0.0121], ["N", 0.6719, 0.6608, 0.0131], ["N", 0.837, 0.9937, 0.0142], ["N", 0.6699, 0.1628, 0.0141], ["N", 0.8371, 0.4957, 0.0145], ["N", 0.0036, 0.8287, 0.0116], ["N", 0.0046, 0.3265, 0.0121], ["Ga", 0.1684, 0.6673, 0.0534], ["Ga", 0.3326, 0.9996, 0.0538], ["Ga", 0.1672, 0.1671, 0.0537], ["Ga", 0.3337, 0.5004, 0.0526], ["Ga", 0.5007, 0.8319, 0.0536], ["Ga", 0.4994, 0.3331, 0.0531], ["Ga", 0.667, 0.6654, 0.0535], ["Ga", 0.8337, 0.9991, 0.0539], ["Ga", 0.6674, 0.1662, 0.0542], ["Ga", 0.8341, 0.4999, 0.0543], ["Ga", 0.0008, 0.8329, 0.053], ["Ga", 0.0012, 0.3321, 0.053], ["N", 0.0, 0.5, 0.0669], ["N", 0.1667, 0.8333, 0.0669], ["N", 0.0, 0.0, 0.0669], ["N", 0.1667, 0.3333, 0.0669], ["N", 0.3333, 0.6667, 0.0669], ["N", 0.3333, 0.1667, 0.0669], ["N", 0.5, 0.5, 0.0669], ["N", 0.6667, 0.8333, 0.0669], ["N", 0.5, 0.0, 0.0669], ["N", 0.6667, 0.3333, 0.0669], ["N", 0.8333, 0.6667, 0.0669], ["N", 0.8333, 0.1667, 0.0669], ["Ga", 0.0, 0.5, 0.1073], ["Ga", 0.1667, 0.8333, 0.1073], ["Ga", 0.0, 0.0, 0.1073], ["Ga", 0.1667, 0.3333, 0.1073], ["Ga", 0.3333, 0.6667, 0.1073], ["Ga", 0.3333, 0.1667, 0.1073], ["Ga", 0.5, 0.5, 0.1073], ["Ga", 0.6667, 0.8333, 0.1073], ["Ga", 0.5, 0.0, 0.1073], ["Ga", 0.6667, 0.3333, 0.1073], ["Ga", 0.8333, 0.6667, 0.1073], ["Ga", 0.8333, 0.1667, 0.1073], ["N", 0.1667, 0.6667, 0.1205], ["N", 0.3333, 1.0, 0.1205], ["N", 0.1667, 0.1667, 0.1205], ["N", 0.3333, 0.5, 0.1205], ["N", 0.5, 0.8333, 0.1205], ["N", 0.5, 0.3333, 0.1205], ["N", 0.6667, 0.6667, 0.1205], ["N", 0.8333, 1.0, 0.1205], ["N", 0.6667, 0.1667, 0.1205], ["N", 0.8333, 0.5, 0.1205], ["N", 0.0, 0.8333, 0.1205], ["N", 1.0, 0.3333, 0.1205], ["Ga", 0.1667, 0.6667, 0.161], ["Ga", 0.3333, 1.0, 0.161], ["Ga", 0.1667, 0.1667, 0.161], ["Ga", 0.3333, 0.5, 0.161], ["Ga", 0.5, 0.8333, 0.161], ["Ga", 0.5, 0.3333, 0.161], ["Ga", 0.6667, 0.6667, 0.161], ["Ga", 0.8333, 1.0, 0.161], ["Ga", 0.6667, 0.1667, 0.161], ["Ga", 0.8333, 0.5, 0.161], ["Ga", 0.0, 0.8333, 0.161], ["Ga", 1.0, 0.3333, 0.161], ["N", 0.0, 0.5, 0.1742], ["N", 0.1667, 0.8333, 0.1742], ["N", 0.0, 0.0, 0.1742], ["N", 0.1667, 0.3333, 0.1742], ["N", 0.3333, 0.6667, 0.1742], ["N", 0.3333, 0.1667, 0.1742], ["N", 0.5, 0.5, 0.1742], ["N", 0.6667, 0.8333, 0.1742], ["N", 0.5, 0.0, 0.1742], ["N", 0.6667, 0.3333, 0.1742], ["N", 0.8333, 0.6667, 0.1742], ["N", 0.8333, 0.1667, 0.1742], ["Ga", 0.0, 0.5, 0.2146], ["Ga", 0.1667, 0.8333, 0.2146], ["Ga", 0.0, 0.0, 0.2146], ["Ga", 0.1667, 0.3333, 0.2146], ["Ga", 0.3333, 0.6667, 0.2146], ["Ga", 0.3333, 0.1667, 0.2146], ["Ga", 0.5, 0.5, 0.2146], ["Ga", 0.6667, 0.8333, 0.2146], ["Ga", 0.5, 0.0, 0.2146], ["Ga", 0.6667, 0.3333, 0.2146], ["Ga", 0.8333, 0.6667, 0.2146], ["Ga", 0.8333, 0.1667, 0.2146], ["N", 0.1667, 0.6667, 0.2278], ["N", 0.3333, 1.0, 0.2278], ["N", 0.1667, 0.1667, 0.2278], ["N", 0.3333, 0.5, 0.2278], ["N", 0.5, 0.8333, 0.2278], ["N", 0.5, 0.3333, 0.2278], ["N", 0.6667, 0.6667, 0.2278], ["N", 0.8333, 1.0, 0.2278], ["N", 0.6667, 0.1667, 0.2278], ["N", 0.8333, 0.5, 0.2278], ["N", 0.0, 0.8333, 0.2278], ["N", 1.0, 0.3333, 0.2278], ["H", 0.3333, 1.0, 0.2489], ["H", 0.1667, 0.1667, 0.2489], ["H", 0.3333, 0.5, 0.2489], ["H", 0.5, 0.8333, 0.2489], ["H", 0.6667, 0.6667, 0.2489], ["H", 0.6667, 0.1667, 0.2489], ["H", 0.8333, 0.5, 0.2489], ["H", 0.0, 0.8333, 0.2489], ["H", 1.0, 0.3333, 0.2489], ["Ge", 0.873, 0.537, 0.6381], ["O", 0.222, 0.6698, 0.7911], ["Si", 0.6685, 0.082, 0.8533], ["O", 0.1063, 0.8449, 0.7653], ["O", 0.1016, 0.1123, 0.7526], ["O", 0.2237, 0.7925, 0.69], ["O", 0.8114, 0.5229, 0.8618], ["O", 0.2395, 0.4323, 0.8778], ["O", 0.7235, 0.8132, 0.9616], ["O", 0.2828, 0.6979, 0.8609], ["O", 0.7454, 0.7253, 0.8602], ["O", 0.3345, 0.1678, 0.6164], ["Ge", 0.4147, 0.8312, 0.8819], ["O", 0.2743, 0.2184, 0.8551], ["O", 0.7422, 0.4754, 0.7297], ["Ge", 0.8502, 0.9911, 0.9479], ["Ge", 0.4536, 0.3053, 0.8523], ["Ge", 0.6599, 0.1429, 0.9498], ["O", 0.8554, 0.1235, 0.7199], ["Ge", 0.5369, 0.2676, 0.9076], ["O", 0.2624, 0.0359, 0.7213], ["O", 0.6834, 0.1056, 0.8202], ["O", 0.0188, 0.1461, 0.8642], ["O", 0.5164, 0.9875, 0.719], ["O", 0.4511, 0.6014, 0.8328], ["Ge", 0.683, 0.643, 0.9449], ["O", 0.7627, 0.8323, 0.6111], ["Ge", 0.8299, 0.5392, 0.826], ["O", 0.7027, 0.1832, 0.765], ["O", 0.3929, 0.2812, 0.9168], ["O", 0.4676, 0.3254, 0.6645], ["N", 0.918, 0.1766, 0.7809], ["Ge", 0.6271, 0.755, 0.7753], ["Ge", 0.7045, 0.8223, 0.6448], ["O", 0.5041, 0.9799, 0.8611], ["O", 0.3284, 0.7101, 0.7385], ["Ge", 0.6125, 0.5123, 0.7424], ["N", 0.7117, 0.1312, 0.6704], ["O", 0.7066, 0.3176, 0.964], ["O", 0.7092, 0.6773, 0.7567], ["Ge", 0.5653, 0.1043, 0.692], ["O", 0.6173, 0.6509, 0.6562], ["O", 0.6932, 0.5619, 0.8125], ["O", 0.1583, 0.005, 0.6675], ["Ge", 0.8625, 0.4774, 0.9451], ["O", 0.9913, 0.6857, 0.8157], ["N", 0.0391, 0.0482, 0.6187], ["Ge", 0.845, 0.0954, 0.6849], ["O", 0.8419, 0.4009, 0.8094], ["O", 0.5312, 0.5217, 0.9606], ["O", 0.1617, 0.3457, 0.6198], ["Ge", 0.7067, 0.5759, 0.8825], ["O", 0.2218, 0.3404, 0.9613], ["Ge", 0.082, 0.7011, 0.7855], ["O", 0.0067, 0.0288, 0.9631], ["O", 0.5089, 0.2157, 0.8728], ["Ge", 0.171, 0.0121, 0.632], ["O", 0.3277, 0.6212, 0.6166], ["Ge", 0.8802, 0.068, 0.887], ["Ge", 0.1948, 0.0198, 0.7548], ["Ge", 0.6353, 0.6629, 0.8321], ["O", 0.0067, 0.5146, 0.9645], ["O", 0.4872, 0.7204, 0.888], ["O", 0.0151, 0.5251, 0.7062], ["O", 0.0044, 0.215, 0.6681], ["Ge", 0.3902, 0.272, 0.7892], ["O", 0.9735, 0.5645, 0.763], ["Ge", 0.3409, 0.8418, 0.9476], ["O", 0.7223, 0.6887, 0.911], ["O", 0.761, 0.4618, 0.6669], ["O", 0.8477, 0.6534, 0.6185], ["O", 0.2428, 0.2885, 0.7969], ["Ge", 0.9232, 0.5751, 0.7301], ["O", 0.5487, 0.0824, 0.6148], ["Ge", 0.2853, 0.5947, 0.7671], ["O", 0.819, 0.6115, 0.96], ["Si", 0.0621, 0.6685, 0.6882], ["O", 0.4939, 0.0072, 0.9633], ["O", 0.4325, 0.4501, 0.616], ["O", 0.3072, 0.1348, 0.9626], ["Si", 0.8022, 0.2822, 0.8988], ["O", 0.9217, 0.4392, 0.6165], ["O", 0.8223, 0.9384, 0.6697], ["Ge", 0.0106, 0.1797, 0.6336], ["O", 0.1939, 0.8355, 0.9609], ["Ge", 0.4963, 0.5962, 0.684], ["O", 0.4514, 0.6152, 0.7735], ["O", 0.0295, 0.6435, 0.6559], ["Ge", 0.6146, 0.4013, 0.6882], ["N", 0.6457, 0.8946, 0.7528], ["O", 0.7599, 0.2409, 0.8662], ["O", 0.1694, 0.4198, 0.7582], ["Ge", 0.1813, 0.2532, 0.8799], ["O", 0.1812, 0.8779, 0.6166], ["O", 0.4869, 0.3757, 0.7613], ["Ge", 0.6615, 0.063, 0.6359], ["O", 0.5862, 0.8816, 0.6372], ["O", 0.1355, 0.1799, 0.9132], ["Ge", 0.7798, 0.0837, 0.7536], ["Ge", 0.4991, 0.8281, 0.7282], ["O", 0.8889, 0.2053, 0.907], ["O", 0.6646, 0.446, 0.9103], ["Ge", 0.1053, 0.2494, 0.7734], ["Ge", 0.2541, 0.2277, 0.9417], ["O", 0.4919, 0.2923, 0.8179], ["O", 0.3683, 0.7121, 0.9608], ["N", 0.548, 0.5014, 0.7067], ["N", 0.7885, 0.1031, 0.9623], ["O", 0.739, 0.9928, 0.8646], ["Si", 0.3147, 0.4874, 0.6315], ["O", 0.5218, 0.7527, 0.6979], ["O", 0.337, 0.499, 0.6644], ["O", 0.8407, 0.1443, 0.618], ["O", 0.5886, 0.2553, 0.7068], ["O", 0.8528, 0.9511, 0.9134], ["Ge", 0.3645, 0.5928, 0.8642], ["Ge", 0.4814, 0.3235, 0.6297], ["O", 0.9725, 0.722, 0.7077], ["O", 0.4189, 0.0432, 0.6706], ["O", 0.5359, 0.4775, 0.865], ["O", 0.3619, 0.8788, 0.9123], ["N", 0.6352, 0.1768, 0.9151], ["Ge", 0.7956, 0.2357, 0.7972], ["Ge", 0.2613, 0.9657, 0.6895], ["O", 0.6386, 0.3686, 0.6148], ["O", 0.3339, 0.1024, 0.7775], ["O", 0.6872, 0.8045, 0.8082], ["N", 0.8919, 0.4479, 0.9106]]}, "structure_after_r2scan": {"lattice_angstrom": [[9.567, 5.524, 0.0], [-9.567, 5.524, 0.0], [0.0, 0.0, 48.407]], "sites_fractional": [["Ga", 0.9875, 0.498, 0.5822], ["Ga", 0.1608, 0.8376, 0.5803], ["Ga", 0.9909, 0.0006, 0.5809], ["Ga", 0.164, 0.3348, 0.5778], ["Ga", 0.3287, 0.6671, 0.5802], ["Ga", 0.3276, 0.1641, 0.5768], ["Ga", 0.4915, 0.4982, 0.5771], ["Ga", 0.6688, 0.8334, 0.5798], ["Ga", 0.5003, 0.0074, 0.5795], ["Ga", 0.6635, 0.3377, 0.5788], ["Ga", 0.828, 0.667, 0.5819], ["Ga", 0.8301, 0.1682, 0.578], ["N", 0.1598, 0.6672, 0.5688], ["N", 0.3318, 0.9997, 0.5658], ["N", 0.1626, 0.168, 0.5658], ["N", 0.3274, 0.501, 0.5651], ["N", 0.4993, 0.836, 0.5684], ["N", 0.493, 0.332, 0.5654], ["N", 0.66, 0.6622, 0.5664], ["N", 0.8304, 0.0034, 0.5654], ["N", 0.668, 0.1732, 0.5656], ["N", 0.8287, 0.5026, 0.5658], ["N", 0.9931, 0.8359, 0.5671], ["N", 0.9978, 0.3361, 0.5672], ["Ga", 0.1649, 0.6664, 0.5271], ["Ga", 0.3331, 0.9993, 0.5256], ["Ga", 0.1656, 0.1664, 0.5256], ["Ga", 0.3326, 0.5001, 0.5252], ["Ga", 0.5004, 0.8338, 0.5267], ["Ga", 0.4997, 0.3332, 0.5253], ["Ga", 0.6671, 0.6661, 0.5261], ["Ga", 0.8337, 0.0004, 0.5256], ["Ga", 0.6672, 0.168, 0.5255], ["Ga", 0.8332, 0.501, 0.5262], ["Ga", 0.9985, 0.8335, 0.5267], ["Ga", 0.9995, 0.3343, 0.5261], ["N", 0.0, 0.5, 0.5127], ["N", 0.1667, 0.8333, 0.5127], ["N", 0.0, 0.0, 0.5127], ["N", 0.1667, 0.3333, 0.5127], ["N", 0.3333, 0.6667, 0.5127], ["N", 0.3333, 0.1667, 0.5127], ["N", 0.5, 0.5, 0.5127], ["N", 0.6667, 0.8333, 0.5127], ["N", 0.5, 0.0, 0.5127], ["N", 0.6667, 0.3333, 0.5127], ["N", 0.8333, 0.6667, 0.5127], ["N", 0.8333, 0.1667, 0.5127], ["Ga", 0.0, 0.5, 0.4723], ["Ga", 0.1667, 0.8333, 0.4723], ["Ga", 0.0, 0.0, 0.4723], ["Ga", 0.1667, 0.3333, 0.4723], ["Ga", 0.3333, 0.6667, 0.4723], ["Ga", 0.3333, 0.1667, 0.4723], ["Ga", 0.5, 0.5, 0.4723], ["Ga", 0.6667, 0.8333, 0.4723], ["Ga", 0.5, 0.0, 0.4723], ["Ga", 0.6667, 0.3333, 0.4723], ["Ga", 0.8333, 0.6667, 0.4723], ["Ga", 0.8333, 0.1667, 0.4723], ["N", 0.1667, 0.6667, 0.4591], ["N", 0.3333, 1.0, 0.4591], ["N", 0.1667, 0.1667, 0.4591], ["N", 0.3333, 0.5, 0.4591], ["N", 0.5, 0.8333, 0.4591], ["N", 0.5, 0.3333, 0.4591], ["N", 0.6667, 0.6667, 0.4591], ["N", 0.8333, 1.0, 0.4591], ["N", 0.6667, 0.1667, 0.4591], ["N", 0.8333, 0.5, 0.4591], ["N", 0.0, 0.8333, 0.4591], ["N", 1.0, 0.3333, 0.4591], ["Ga", 0.1667, 0.6667, 0.4187], ["Ga", 0.3333, 1.0, 0.4187], ["Ga", 0.1667, 0.1667, 0.4187], ["Ga", 0.3333, 0.5, 0.4187], ["Ga", 0.5, 0.8333, 0.4187], ["Ga", 0.5, 0.3333, 0.4187], ["Ga", 0.6667, 0.6667, 0.4187], ["Ga", 0.8333, 1.0, 0.4187], ["Ga", 0.6667, 0.1667, 0.4187], ["Ga", 0.8333, 0.5, 0.4187], ["Ga", 0.0, 0.8333, 0.4187], ["Ga", 1.0, 0.3333, 0.4187], ["N", 0.0, 0.5, 0.4054], ["N", 0.1667, 0.8333, 0.4054], ["N", 0.0, 0.0, 0.4054], ["N", 0.1667, 0.3333, 0.4054], ["N", 0.3333, 0.6667, 0.4054], ["N", 0.3333, 0.1667, 0.4054], ["N", 0.5, 0.5, 0.4054], ["N", 0.6667, 0.8333, 0.4054], ["N", 0.5, 0.0, 0.4054], ["N", 0.6667, 0.3333, 0.4054], ["N", 0.8333, 0.6667, 0.4054], ["N", 0.8333, 0.1667, 0.4054], ["Ga", 0.0, 0.5, 0.365], ["Ga", 0.1667, 0.8333, 0.365], ["Ga", 0.0, 0.0, 0.365], ["Ga", 0.1667, 0.3333, 0.365], ["Ga", 0.3333, 0.6667, 0.365], ["Ga", 0.3333, 0.1667, 0.365], ["Ga", 0.5, 0.5, 0.365], ["Ga", 0.6667, 0.8333, 0.365], ["Ga", 0.5, 0.0, 0.365], ["Ga", 0.6667, 0.3333, 0.365], ["Ga", 0.8333, 0.6667, 0.365], ["Ga", 0.8333, 0.1667, 0.365], ["N", 0.1667, 0.6667, 0.3518], ["N", 0.3333, 1.0, 0.3518], ["N", 0.1667, 0.1667, 0.3518], ["N", 0.3333, 0.5, 0.3518], ["N", 0.5, 0.8333, 0.3518], ["N", 0.5, 0.3333, 0.3518], ["N", 0.6667, 0.6667, 0.3518], ["N", 0.8333, 1.0, 0.3518], ["N", 0.6667, 0.1667, 0.3518], ["N", 0.8333, 0.5, 0.3518], ["N", 0.0, 0.8333, 0.3518], ["N", 1.0, 0.3333, 0.3518], ["H", 0.3333, 1.0, 0.3307], ["H", 0.1667, 0.1667, 0.3307], ["H", 0.3333, 0.5, 0.3307], ["H", 0.5, 0.8333, 0.3307], ["H", 0.6667, 0.6667, 0.3307], ["H", 0.6667, 0.1667, 0.3307], ["H", 0.8333, 0.5, 0.3307], ["H", 0.0, 0.8333, 0.3307], ["H", 1.0, 0.3333, 0.3307], ["Ga", 0.0063, 0.4995, 0.0016], ["Ga", 0.1709, 0.8318, 0.9992], ["Ga", 0.006, 0.003, 0.0], ["Ga", 0.1742, 0.3321, 0.9985], ["Ga", 0.3384, 0.6703, 0.9979], ["Ga", 0.3314, 0.162, 0.9997], ["Ga", 0.5028, 0.5014, 0.9983], ["Ga", 0.6742, 0.829, 0.9996], ["Ga", 0.5024, 0.9991, 0.0027], ["Ga", 0.672, 0.3332, 0.0025], ["Ga", 0.837, 0.661, 0.0004], ["Ga", 0.8334, 0.1595, 0.9998], ["N", 0.1732, 0.6675, 0.0137], ["N", 0.3353, 0.9985, 0.0141], ["N", 0.1695, 0.1665, 0.0143], ["N", 0.3384, 0.5044, 0.0122], ["N", 0.5088, 0.8335, 0.0128], ["N", 0.5018, 0.3327, 0.0119], ["N", 0.6715, 0.6631, 0.0133], ["N", 0.8363, 0.9958, 0.0139], ["N", 0.6696, 0.1652, 0.0144], ["N", 0.8379, 0.4989, 0.0147], ["N", 0.0027, 0.8315, 0.0116], ["N", 0.0031, 0.328, 0.0121], ["Ga", 0.1684, 0.6675, 0.0534], ["Ga", 0.3329, 1.0, 0.0538], ["Ga", 0.1668, 0.167, 0.0537], ["Ga", 0.3339, 0.501, 0.0526], ["Ga", 0.5011, 0.8324, 0.0533], ["Ga", 0.4994, 0.3334, 0.0529], ["Ga", 0.667, 0.6661, 0.0534], ["Ga", 0.8335, 0.9992, 0.0536], ["Ga", 0.6674, 0.1663, 0.0542], ["Ga", 0.8342, 0.5004, 0.0543], ["Ga", 0.0006, 0.8334, 0.0529], ["Ga", 0.0008, 0.332, 0.0529], ["N", 0.0, 0.5, 0.0669], ["N", 0.1667, 0.8333, 0.0669], ["N", 0.0, 0.0, 0.0669], ["N", 0.1667, 0.3333, 0.0669], ["N", 0.3333, 0.6667, 0.0669], ["N", 0.3333, 0.1667, 0.0669], ["N", 0.5, 0.5, 0.0669], ["N", 0.6667, 0.8333, 0.0669], ["N", 0.5, 0.0, 0.0669], ["N", 0.6667, 0.3333, 0.0669], ["N", 0.8333, 0.6667, 0.0669], ["N", 0.8333, 0.1667, 0.0669], ["Ga", 0.0, 0.5, 0.1073], ["Ga", 0.1667, 0.8333, 0.1073], ["Ga", 0.0, 0.0, 0.1073], ["Ga", 0.1667, 0.3333, 0.1073], ["Ga", 0.3333, 0.6667, 0.1073], ["Ga", 0.3333, 0.1667, 0.1073], ["Ga", 0.5, 0.5, 0.1073], ["Ga", 0.6667, 0.8333, 0.1073], ["Ga", 0.5, 0.0, 0.1073], ["Ga", 0.6667, 0.3333, 0.1073], ["Ga", 0.8333, 0.6667, 0.1073], ["Ga", 0.8333, 0.1667, 0.1073], ["N", 0.1667, 0.6667, 0.1205], ["N", 0.3333, 1.0, 0.1205], ["N", 0.1667, 0.1667, 0.1205], ["N", 0.3333, 0.5, 0.1205], ["N", 0.5, 0.8333, 0.1205], ["N", 0.5, 0.3333, 0.1205], ["N", 0.6667, 0.6667, 0.1205], ["N", 0.8333, 1.0, 0.1205], ["N", 0.6667, 0.1667, 0.1205], ["N", 0.8333, 0.5, 0.1205], ["N", 0.0, 0.8333, 0.1205], ["N", 1.0, 0.3333, 0.1205], ["Ga", 0.1667, 0.6667, 0.161], ["Ga", 0.3333, 1.0, 0.161], ["Ga", 0.1667, 0.1667, 0.161], ["Ga", 0.3333, 0.5, 0.161], ["Ga", 0.5, 0.8333, 0.161], ["Ga", 0.5, 0.3333, 0.161], ["Ga", 0.6667, 0.6667, 0.161], ["Ga", 0.8333, 1.0, 0.161], ["Ga", 0.6667, 0.1667, 0.161], ["Ga", 0.8333, 0.5, 0.161], ["Ga", 0.0, 0.8333, 0.161], ["Ga", 1.0, 0.3333, 0.161], ["N", 0.0, 0.5, 0.1742], ["N", 0.1667, 0.8333, 0.1742], ["N", 0.0, 0.0, 0.1742], ["N", 0.1667, 0.3333, 0.1742], ["N", 0.3333, 0.6667, 0.1742], ["N", 0.3333, 0.1667, 0.1742], ["N", 0.5, 0.5, 0.1742], ["N", 0.6667, 0.8333, 0.1742], ["N", 0.5, 0.0, 0.1742], ["N", 0.6667, 0.3333, 0.1742], ["N", 0.8333, 0.6667, 0.1742], ["N", 0.8333, 0.1667, 0.1742], ["Ga", 0.0, 0.5, 0.2146], ["Ga", 0.1667, 0.8333, 0.2146], ["Ga", 0.0, 0.0, 0.2146], ["Ga", 0.1667, 0.3333, 0.2146], ["Ga", 0.3333, 0.6667, 0.2146], ["Ga", 0.3333, 0.1667, 0.2146], ["Ga", 0.5, 0.5, 0.2146], ["Ga", 0.6667, 0.8333, 0.2146], ["Ga", 0.5, 0.0, 0.2146], ["Ga", 0.6667, 0.3333, 0.2146], ["Ga", 0.8333, 0.6667, 0.2146], ["Ga", 0.8333, 0.1667, 0.2146], ["N", 0.1667, 0.6667, 0.2278], ["N", 0.3333, 1.0, 0.2278], ["N", 0.1667, 0.1667, 0.2278], ["N", 0.3333, 0.5, 0.2278], ["N", 0.5, 0.8333, 0.2278], ["N", 0.5, 0.3333, 0.2278], ["N", 0.6667, 0.6667, 0.2278], ["N", 0.8333, 1.0, 0.2278], ["N", 0.6667, 0.1667, 0.2278], ["N", 0.8333, 0.5, 0.2278], ["N", 0.0, 0.8333, 0.2278], ["N", 1.0, 0.3333, 0.2278], ["H", 0.3333, 1.0, 0.2489], ["H", 0.1667, 0.1667, 0.2489], ["H", 0.3333, 0.5, 0.2489], ["H", 0.5, 0.8333, 0.2489], ["H", 0.6667, 0.6667, 0.2489], ["H", 0.6667, 0.1667, 0.2489], ["H", 0.8333, 0.5, 0.2489], ["H", 0.0, 0.8333, 0.2489], ["H", 1.0, 0.3333, 0.2489], ["Ge", 0.8701, 0.5417, 0.639], ["O", 0.2151, 0.6949, 0.7902], ["Si", 0.6614, 0.1018, 0.8535], ["O", 0.0891, 0.8618, 0.7655], ["O", 0.0878, 0.1287, 0.753], ["O", 0.2085, 0.8031, 0.6929], ["O", 0.8059, 0.5414, 0.8623], ["O", 0.2395, 0.4503, 0.8805], ["O", 0.7245, 0.8128, 0.9615], ["O", 0.2769, 0.7136, 0.862], ["O", 0.742, 0.7485, 0.8606], ["O", 0.329, 0.1701, 0.617], ["Ge", 0.4102, 0.8497, 0.8821], ["O", 0.272, 0.2379, 0.8568], ["O", 0.726, 0.4805, 0.7318], ["Ge", 0.8425, 0.9897, 0.9474], ["Ge", 0.4507, 0.3308, 0.8532], ["Ge", 0.6589, 0.1507, 0.9488], ["O", 0.8403, 0.1278, 0.7203], ["Ge", 0.5327, 0.2867, 0.9087], ["O", 0.2501, 0.053, 0.7218], ["O", 0.6681, 0.1221, 0.8202], ["O", 0.0146, 0.1674, 0.8646], ["O", 0.5001, 0.9937, 0.7189], ["O", 0.4432, 0.6204, 0.8337], ["Ge", 0.6813, 0.6312, 0.9428], ["O", 0.7599, 0.8351, 0.6116], ["Ge", 0.8212, 0.5561, 0.8265], ["O", 0.6861, 0.1944, 0.7648], ["O", 0.3731, 0.2709, 0.9162], ["O", 0.4633, 0.3314, 0.6647], ["N", 0.902, 0.1903, 0.7812], ["Ge", 0.6117, 0.7654, 0.7762], ["Ge", 0.7001, 0.827, 0.645], ["O", 0.4979, 0.0021, 0.8624], ["O", 0.3177, 0.7138, 0.7372], ["Ge", 0.5956, 0.5196, 0.7432], ["N", 0.6978, 0.131, 0.6705], ["O", 0.7115, 0.3223, 0.9648], ["O", 0.69, 0.6854, 0.757], ["Ge", 0.553, 0.1105, 0.6918], ["O", 0.6126, 0.657, 0.6571], ["O", 0.6854, 0.5795, 0.8131], ["O", 0.1455, 0.0106, 0.6678], ["Ge", 0.8693, 0.4853, 0.9451], ["O", 0.9845, 0.7023, 0.8167], ["N", 0.034, 0.0545, 0.619], ["Ge", 0.8336, 0.1001, 0.6853], ["O", 0.8295, 0.4161, 0.8098], ["O", 0.5287, 0.5284, 0.9607], ["O", 0.1576, 0.3492, 0.6204], ["Ge", 0.7095, 0.6014, 0.883], ["O", 0.2214, 0.3449, 0.9623], ["Ge", 0.0714, 0.7211, 0.7859], ["O", 0.0029, 0.0348, 0.9627], ["O", 0.5223, 0.2538, 0.8729], ["Ge", 0.1637, 0.0157, 0.6324], ["O", 0.3259, 0.6247, 0.6167], ["Ge", 0.8728, 0.0872, 0.8868], ["Ge", 0.181, 0.0369, 0.7553], ["Ge", 0.627, 0.6795, 0.8332], ["O", 0.0106, 0.5168, 0.9646], ["O", 0.4845, 0.7403, 0.8888], ["O", 0.0021, 0.5352, 0.7084], ["O", 0.9937, 0.221, 0.6685], ["Ge", 0.3721, 0.2866, 0.7904], ["O", 0.959, 0.5815, 0.7644], ["Ge", 0.3386, 0.8509, 0.9479], ["O", 0.7556, 0.7168, 0.9122], ["O", 0.7554, 0.4668, 0.6676], ["O", 0.8413, 0.6539, 0.6188], ["O", 0.2241, 0.3021, 0.7981], ["Ge", 0.9066, 0.5842, 0.7314], ["O", 0.5373, 0.0805, 0.6149], ["Ge", 0.2719, 0.6092, 0.7674], ["O", 0.8166, 0.6098, 0.9609], ["Si", 0.0482, 0.6772, 0.6899], ["O", 0.492, 0.0169, 0.9633], ["O", 0.4286, 0.4521, 0.6163], ["O", 0.2993, 0.1361, 0.9629], ["Si", 0.7989, 0.3033, 0.8985], ["O", 0.9239, 0.4464, 0.6178], ["O", 0.8163, 0.9457, 0.6698], ["Ge", 0.0029, 0.1838, 0.6342], ["O", 0.19, 0.8396, 0.9617], ["Ge", 0.4892, 0.6046, 0.6844], ["O", 0.4352, 0.6276, 0.7753], ["O", 0.023, 0.6519, 0.6574], ["Ge", 0.6085, 0.4097, 0.6889], ["N", 0.6299, 0.9046, 0.7536], ["O", 0.7586, 0.2602, 0.8659], ["O", 0.1513, 0.4344, 0.7596], ["Ge", 0.1756, 0.2691, 0.8813], ["O", 0.1727, 0.8812, 0.617], ["O", 0.4629, 0.386, 0.7614], ["Ge", 0.6518, 0.0637, 0.636], ["O", 0.5797, 0.8828, 0.6367], ["O", 0.1228, 0.1918, 0.9141], ["Ge", 0.7634, 0.0937, 0.7543], ["Ge", 0.4882, 0.8363, 0.728], ["O", 0.882, 0.2228, 0.9073], ["O", 0.6361, 0.4713, 0.9134], ["Ge", 0.089, 0.2633, 0.774], ["Ge", 0.2413, 0.226, 0.9421], ["O", 0.4797, 0.3135, 0.8182], ["O", 0.3686, 0.7226, 0.9611], ["N", 0.5379, 0.5074, 0.7069], ["N", 0.7795, 0.1007, 0.9622], ["O", 0.7326, 0.012, 0.864], ["Si", 0.3111, 0.4906, 0.6317], ["O", 0.515, 0.7622, 0.6976], ["O", 0.3313, 0.5039, 0.6646], ["O", 0.8333, 0.1471, 0.6183], ["O", 0.5841, 0.2633, 0.707], ["O", 0.8417, 0.9656, 0.9123], ["Ge", 0.3596, 0.6092, 0.8657], ["Ge", 0.4775, 0.325, 0.6301], ["O", 0.9517, 0.7269, 0.7081], ["O", 0.4041, 0.0504, 0.6712], ["O", 0.5346, 0.5049, 0.8654], ["O", 0.359, 0.8938, 0.9131], ["N", 0.6311, 0.1955, 0.915], ["Ge", 0.7793, 0.2508, 0.7971], ["Ge", 0.2488, 0.9762, 0.6909], ["O", 0.6345, 0.3671, 0.6154], ["O", 0.3159, 0.1162, 0.779], ["O", 0.6778, 0.8193, 0.8086], ["N", 0.8788, 0.4662, 0.91]]}, "definitions": "The barrier for holes is the channel's valence edge less the insulator's, and that for electrons is the insulator's conduction edge less the channel's. By our own rule, the glass's valence edge passes over one filled level for every 20 anions, which in oxides usually puts it 0.2 to 0.7 eV under the highest, and with nitrogen can put it further. Its conduction edge passes over up to as many empty levels that are spread over fewer than ten atoms.", "run_times": ["r²SCAN and HSE06 on the channel's crystal (4 atoms): 11 s on 16 vCPUs (Intel Xeon).", "melt, quench and vibrations of the glass with PET-MAD, 6 runs (116 atoms): 1,090 to 1,237 s each on 4 vCPUs (Intel Xeon).", "r²SCAN relaxation of the glass in the DFT code, 5 runs (116 atoms): 150 to 1,879 s each on 16 vCPUs (AMD EPYC, Intel Xeon).", "levels of the glass in the DFT code, once with HSE06 and twice with dielectric-dependent PBE0, 5 runs (116 atoms): 372 to 1,579 s each on 16 vCPUs (AMD EPYC, Intel Xeon).", "r²SCAN relaxation of the glass in the DFT code, with no result: 392 s on 16 vCPUs (AMD EPYC).", "melt and quench of the insulator on the channel with PET-MAD, 10 runs (296 atoms): 644 to 1,488 s each on 16 vCPUs (AMD EPYC, Intel Xeon).", "r²SCAN relaxation of the stack in the DFT code, 10 runs (386 atoms): 300 to 1,223 s each on 16 vCPUs (AMD EPYC)."]}